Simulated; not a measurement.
{"step": "Si–H → H in one of that atom's back bonds, in a cell of charge +1", "site": "a dangling bond on Si, backed by two Ge and one O", "place": "0.4 Å into the Si₀.₇₅Ge₀.₂₅ from interface 4, the lower (001) face of Si₀.₇₅Ge₀.₂₅ under SiO₂", "stack": "HfO₂/SiO₂ on Si₀.₇₅Ge₀.₂₅(001)", "series": ["H that leaves one passivated site, to end in a back bond (at H114, a dangling bond on Si, backed by two Ge and one O) in a stack of HfO₂/SiO₂ on Si₀.₇₅Ge₀.₂₅(001), by the charge", "the step X–H → H in one of that atom's back bonds, in a cell of charge +1 (X is the site's own atom), at the dangling bonds in a stack of HfO₂/SiO₂ on Si₀.₇₅Ge₀.₂₅(001)"], "model": "The clean cell has 289 atoms and is 10.9 × 10.9 Å in the plane. It repeats 16 Å of Si₀.₇₅Ge₀.₂₅, 6 Å of amorphous SiO₂, 10 Å of amorphous HfO₂ and 6 Å of amorphous SiO₂, with no vacuum. The cell is a periodic stack of 16 Å of Si₀.₇₅Ge₀.₂₅(001), at Si's r²SCAN lattice in the plane, and 10 Å of amorphous HfO₂, of about 9.5 g/cm³, with 6 Å of amorphous SiO₂ between them on each side. The alloy is ordered, and its outermost plane on each face is all Si. The channel's two faces have 24 Si–O and 4 Si–H bonds, and 2 Si–Si between their own atoms. The film has just enough oxygen to close every shell. The learned potentials NEP89 and PET-MAD melted the film and cooled it over about 160 ps, with restraints that kept the faces' chosen bonds, the layers and a small dipole, and kept it from crystallising. It was chosen from several such quenches for a clean gap and a weak field in the channel, in r²SCAN, as HfO₂/SiO₂ on Si(001), whose elements were then changed. r²SCAN made and undid 12 defects in it, to let it settle, and relaxed its atoms and its period. A real interface has many local structures, and this is only one model.", "method": "Plane-wave PAW DFT in our DFT code, with waves that fade out about a cutoff of 510 eV and end at 561, the one k-point (¼, ¼, ¼) and 0.01 eV of Gaussian smearing. A model of springs sketched routes for this step, with its possible partners and the sides from which they meet. A learned potential followed those, and proposed 2 routes. The meta-GGA r²SCAN took a single point at each one's top, and relaxed the ends of each, with all atoms free in a fixed lattice. It ran a climbing-image nudged elastic band of five inner images on 2 of them, and the one with about the lowest top is given, with a preference for the named bonds and for low ends. The values in the screened hybrid HSE06 and the double range-separated hybrid HISS are single points on r²SCAN's structures. A charge's periodic images are removed by this study's own solution of Komsa and Pasquarello's model for layered dielectrics. A band edge is the bulk's in the same functional, lined up by the potential in its layer. Every functional's start, top and end were solved with a search for lower electronic states. This is one step at one site of one model, and another mechanism can be lower. The energies have no vibrations, tunnelling or temperature.", "known_errors": "Against 10 measured activation energies of H₂'s reaction with dangling bonds and of the H's loss, with zero-point terms, HSE06 was 0.35 eV off on average (16% of their size). That missed our marks, but beat predicting no change between like cases. The others' mean misses were: HISS 0.36 eV (17%), r²SCAN 0.39 eV (18%). At the Si and Ge of a channel, its barriers counted from H₂ in the gas were on average 0.33 eV too low (21%), and its energies to free an H atom 0.48 eV too high (18%). Some of the measured barriers count from H₂ dissolved in the oxide, which could move that first error by 0.1 eV (6%) either way. Those are all in Si, SiGe, SiC or SiO₂, and no other material's, passivant's or step's energy was checked. This stack's HSE06 barrier for holes from amorphous HfO₂ into amorphous SiO₂, as a mean over its interfaces, is 0.54 eV (53%) under the median of 2 laboratories' measurements. In 162 cases drawn at random, a wider search from another seed found a top over 0.1 eV lower in r²SCAN for 11, by up to 1.05 eV (65% of its barrier). In 124 cases, VASP's r²SCAN barrier on the same structures differed by 0.01 eV on average (0.9%).", "notes": ["The hybrids' values are single points on r²SCAN's path.", "In HSE06, HISS and r²SCAN throughout the step a carrier stays in the stack's own bands, or on atoms further from the site, so the reacting atoms have another charge than the cell's, and the energies have no correction."], "conventions": "The reaction energy is the end's less the start's. Each is this route's own local minimum, with the reactants or the products side by side, and their lowest form can lie well under it. Atoms keep their numbers in the clean stack, but for added ones and the site's own H, which follow those, and z runs across the layers. Each near atom is given in one periodic image, so a bond may cross the cell's edge. An IAO charge is an atom's charge in our DFT code's intrinsic atomic orbitals. This thin cell's gap is wider than the bulk's, so it can hold a carrier on atoms that it would leave in a thick layer.", "bonds_in_r²SCAN": {"broken": ["Si4–Ge10"], "formed": ["Ge10–H290"]}, "barrier_eV": {"HSE06": 1.98, "HISS": 2.18, "r²SCAN": 1.9}, "reverse_barrier_eV": {"HSE06": 0.13, "HISS": 0.14, "r²SCAN": 0.11}, "reaction_energy_eV": {"HSE06": 1.85, "HISS": 2.04, "r²SCAN": 1.79}, "agreement_of_the_functionals": {"spread_of_the_barrier": "0.28 eV, or 14% of HSE06's barrier", "all_give_the_reaction_energy_one_sign": true}, "paths": {"r²SCAN": {"distance_along_it_angstrom": [0.0, 0.41, 0.89, 1.35, 1.81, 2.11, 2.4], "uncorrected_energy_eV": [0.0, 0.06, 0.41, 1.41, 1.9, 1.83, 1.79], "lengths_angstrom": {"Si4–Ge10": [2.36, 2.34, 2.34, 2.57, 2.88, 3.01, 3.12], "Ge10–H290": [3.27, 3.12, 2.73, 2.33, 2.01, 1.78, 1.68]}}}, "hydrogen's_vibrations_in_r²SCAN": {"moving_atoms_with_all_others_held": ["H290"], "harmonic_modes_per_cm": {"start": [633, 733, 2161], "top": ["412i", 732, 1872], "end": [569, 960, 1526]}, "zero_point_energy_to_add_eV": {"barrier": {"H": -0.057, "D": -0.04}, "reverse_barrier": {"H": -0.028, "D": -0.02}, "reaction_energy": {"H": -0.029, "D": -0.021}}}, "rates": {"about": "Estimates as (kT/h) exp(−barrier/kT), with any zero-point term above, and with no entropy or tunnelling. They are for atoms that already lie as at that end, so the supply of a reactant isn't in them. A barrier under 0.15 eV has none, nor has a path with no top between its ends, or an end that is held or that lies over a dip. The isotope ratio is from the harmonic partition functions of the modes above. An error of 0.1 eV is a factor of 18 at 125 °C, and of 6 at 400 °C.", "forward at 125 °C": {"log10_per_second": {"HSE06": -11.4, "HISS": -14.0, "r²SCAN": -10.4}, "spread_in_decades": 3.6, "rate_over_that_with_D_for_every_moving_H": 1.8}, "forward at 400 °C": {"log10_per_second": {"HSE06": -1.3, "HISS": -2.7, "r²SCAN": -0.7}, "spread_in_decades": 2.0, "rate_over_that_with_D_for_every_moving_H": 1.6}}, "electrons_in_HSE06": {"gap of Si₀.₇₅Ge₀.₂₅, eV": 0.91, "start": {"iao_charges": {"H290": -0.1, "Si4": 0.75, "Ge10": -0.2}, "hirshfeld_spins": {"Ge17": 0.02, "Si27": 0.02, "Ge23": 0.02, "Si29": 0.02}}, "top": {"iao_charges": {"H290": -0.05, "Si4": 0.57, "Ge10": -0.04}, "hirshfeld_spins": {"Si4": 0.11, "Ge10": -0.02, "Ge15": 0.02, "Ge17": 0.02}}, "end": {"iao_charges": {"H290": -0.1, "Si4": 0.54, "Ge10": 0.05}, "hirshfeld_spins": {"Ge15": 0.02, "Si27": 0.02, "Ge17": 0.02, "Ge73": 0.02}}}, "ends_in_r²SCAN": {"start": [{"atom": "H290", "bonds_angstrom": {"Si4": 1.485}}, {"atom": "Si4", "bonds_angstrom": {"H290": 1.485, "O110": 1.631, "Ge10": 2.363, "Ge15": 2.37}, "bond_angles_degrees": [103.6, 104.7, 109.5, 111.3, 112.5, 114.4]}, {"atom": "Ge10", "bonds_angstrom": {"Si4": 2.363, "Si19": 2.4, "Si18": 2.412, "Si1": 2.429}, "bond_angles_degrees": [102.6, 102.6, 108.4, 110.4, 115.7, 117.1]}], "end": [{"atom": "H290", "bonds_angstrom": {"Ge10": 1.675, "Si4": 1.675}, "bond_angles_degrees": [136.9]}, {"atom": "Si4", "bonds_angstrom": {"O110": 1.65, "H290": 1.675, "Ge15": 2.484}, "bond_angles_degrees": [95.2, 97.0, 98.6]}, {"atom": "Ge10", "bonds_angstrom": {"H290": 1.675, "Si19": 2.403, "Si18": 2.408, "Si1": 2.423}, "bond_angles_degrees": [94.5, 100.7, 104.8, 111.0, 118.8, 123.9]}]}, "near_atoms_in_r²SCAN_angstrom": {"start": {"H290": [0.85, -0.68, -0.79], "Si4": [0.19, -1.26, 0.42], "Ge10": [-1.05, 0.29, 1.69], "O110": [-0.92, -2.36, -0.04], "Si1": [-2.29, 1.99, 0.46], "O109": [-1.04, 3.01, 0.25], "O152": [1.24, 2.17, -2.35], "Ge15": [1.71, -2.47, 1.78], "Si18": [0.42, 1.62, 3.07], "O115": [3.17, 1.37, -0.81], "O111": [-3.1, 1.89, -0.97], "Si13": [1.8, 3.01, 1.75], "Si19": [-2.36, -1.13, 3.11], "Si3": [-1.88, -3.6, 0.42], "Si185": [2.85, 1.84, -2.32], "O155": [-1.54, -2.68, -3.04], "O199": [3.31, 0.67, -3.32], "Si11": [-3.63, -2.51, 1.64], "Si7": [3.33, -3.67, 0.54], "Si20": [0.45, -3.84, 3.25], "Ge9": [-3.82, 2.99, 1.91], "O117": [2.92, -4.3, -0.91], "Ge26": [-0.95, 2.97, 4.51], "Si25": [-3.62, 0.19, 4.62]}, "top, those over 0.1 Å from the start": {"H290": [0.0, 0.0, 0.0], "Si4": [0.4, -1.48, -0.06], "O110": [-1.03, -2.3, -0.02]}, "end, those over 0.1 Å from the start": {"H290": [-0.12, -0.07, 0.48], "Si4": [0.4, -1.49, -0.23], "Ge10": [-1.11, 0.38, 1.75], "O110": [-1.01, -2.31, 0.02], "Ge15": [1.65, -2.44, 1.7]}}, "other_routes_in_r²SCAN": ["Its top lies 0.04 eV over the given one's."], "run_times": ["r²SCAN relaxation in our DFT code (289 atoms): 197 s on 16 vCPUs (AMD EPYC).", "r²SCAN single point with a search for lower states in our DFT code, 4 runs (289 atoms): 242 to 511 s each on 32 vCPUs (AMD EPYC, Intel Xeon).", "sketches of the reaction's routes from a model of springs, 2 runs: 4 to 7 s each on 2 vCPUs (AMD EPYC).", "searches for saddles and their ends with a learned potential, and not DFT, 2 runs (289 atoms): 10 to 15 s each on one shared H100.", "r²SCAN single point in our DFT code, 6 runs (289 atoms): 130 to 280 s each on 32 vCPUs (AMD EPYC, AMD EPYC 9755, Intel Xeon).", "r²SCAN relaxation of a reaction's end in our DFT code, 12 runs (289 atoms): 173 to 484 s each on 32 vCPUs (AMD EPYC, AMD EPYC 9755, Intel Xeon).", "r²SCAN elastic band in our DFT code, 4 runs (289 atoms): 1,904 to 2,674 s each on 32 vCPUs (AMD EPYC, Intel Xeon).", "HSE06 single point with a search for lower states in our DFT code, 4 runs (289 atoms): 86 to 122 s each on one H100.", "HISS single point with a search for lower states in our DFT code, 4 runs (289 atoms): 99 to 157 s each on one H100.", "r²SCAN displacements of hydrogen in our DFT code, 3 runs (289 atoms): 299 to 1,465 s each on 32 vCPUs (AMD EPYC, Intel Xeon).", "search of the reaction's routes with the learned potential PET-MAD (289 atoms): 536 s on 16 vCPUs (AMD EPYC)."]}